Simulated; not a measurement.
{"formula": "VCo3", "space_group": "P6_3/mmc", "property": "relaxed structure and ground state", "method": {"name": "rev-vdW-DF2", "program": "VASP 6.6.1", "in_general": "The crystal is relaxed with density functional theory in VASP, a plane-wave PAW code, using rev-vdW-DF2, a nonlocal van der Waals functional, with spin. DFT starts from a learned potential's guess (PET-MAD or PET-OMat) where that lies near the starting structure, and from the starting structure too where the guess goes far. A few collinear magnetic orders are tried wherever a moment survives, and the relaxation keeps the starting symmetry unless such an order lowers it. All this is at 0 K, for perfectly ordered crystals, without zero-point energy, spin–orbit coupling or a Hubbard U. VASP gives the energies, forces and stresses, and our own optimiser moves the atoms and the cell, with the stress corrected for the finite cutoff."}, "structure": {"cell": {"a": 4.943, "c": 12.046}, "sites": [["V", "2b", 0, 0, 0.25], ["V", "4f", "1/3", "2/3", 0.0891], ["Co", "6h", 0.5045, 0.009, 0.25], ["Co", "12k", 0.1661, 0.3322, 0.5826]], "relaxed_in": "rev-vdW-DF2", "starting_structure": "a calculated one from the Materials Project", "before_relaxation": {"space_group": "P6_3/mmc", "cell": {"a": 4.924, "c": 12.012}, "sites": [["V", "2b", 0, 0, 0.25], ["V", "4f", "1/3", "2/3", 0.089], ["Co", "6h", 0.5047, 0.0094, 0.25], ["Co", "12k", 0.1662, 0.3324, 0.5825]]}}, "values": {"volume_Å3_per_atom": 10.62, "density_g_per_cm3": 8.9, "formation_energy_eV_per_atom": -0.209, "band_gap_eV": 0.0, "magnetic_order": "none"}, "notes_on_the_results": {"notes": ["Relaxed VCo₃: space group P6_3/mmc, 24 atoms in the primitive cell, 10.62 Å³ per atom, 8.90 g/cm³", "Neighbours: V1 has 12 Co at 2.47 Å [anticuboctahedron]. V2 has 12 Co (3 at 2.43, 6 at 2.47 and 3 at 2.52 Å) [cuboctahedron]. Co1 has 8 Co (2 at 2.40, 4 at 2.46 and 2 at 2.54 Å) and 4 V (2 at 2.43 and 2 at 2.47 Å) [anticuboctahedron]. Co2 has 8 Co (2 at 2.45, 4 at 2.46 and 2 at 2.48 Å) and 4 V (3 at 2.47 and 1 at 2.52 Å) [cuboctahedron]. The shortest V–V distance is 3.45 Å.", "Formation energy: −0.209 eV per atom, from bcc V (space group Im-3m) and ferromagnetic hcp Co (space group P6_3/mmc).", "Magnetism: no moments. No lower state came from starting with parallel or opposed spins.", "Band gap (rev-vdW-DF2): none, so it is a metal. The density of states at the Fermi level, averaged over about 0.1 eV, is 0.70 per eV per atom."]}, "run_times": {"this_calculation": ["VASP, rev-vdW-DF2 single point, 13 runs: from 4.7 min (24 atoms, 147 k-points, light settings) to 3.9 h (48 atoms, 72 k-points, spin-polarised, light settings) on 32 vCPUs, summing to 5.9 h.", "The learned potential PET-OMat, finite-difference Hessian to precondition DFT's relaxation (24 atoms): 9 s on 4 vCPUs (Intel Xeon).", "VASP, rev-vdW-DF2 relaxation (24 atoms, 108 k-points, 5 steps): 19 min on 32 vCPUs (AMD EPYC).", "VASP, rev-vdW-DF2 single point with band energies (24 atoms, 256 k-points, bands at 72 k-points): 27 min on 32 vCPUs (AMD EPYC).", "Together these used 214 vCPU-hours."]}}